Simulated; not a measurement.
{"formula": "BaSnSi3O9", "space_group": "P-6c2", "property": "doping limits", "method": {"name": "r²SCAN supercells of the charged native defects, at one k-point, corrected for their size, and set against HSE06's band edges", "program": "VASP 6.6.1, with our DFT code for the band edges and the permittivity, and pydefect 0.10.1 for the correction", "known_error": "Where two crystals' limits differed by 0.75 eV or more, the one with the lower value had reached the higher measured carrier density in 26 of 26 p-type pairs, mostly against three oxides, and 36 of 47 n-type ones, and in wide gaps the limits can be too hopeful by 0.7 eV or more."}, "notes": ["The limits are from vacancies of Ba, Sn, Si and O; the vacancy of a whole Si₃O₉ ion; interstitial Ba, Sn, Si and O; the antisites O on Ba, O on Si, O on Sn, Ba on O, Si on O, Sn on O, Sn on Ba, Ba on Sn and Sn on Si. Net charges are in brackets, with any spin. With its electrons paired, each is taken at its usual charges, or, if it has none, at growing charges of both signs, up to one that is too great for it, and beyond 4 only as far as its ions' full charges lead. Unpaired electrons are tried where one of those states has a level for them. A listed state needn't be the defect's stable one anywhere in the gap, and at a high charge may include carriers that the host traps beside it. No molecular ion was calculated as an interstitial. The supercell has 84 atoms, and its images lie 9.9 Å apart. There, at one mean-value k-point, away from Γ, VASP relaxed 133 defect structures with PBEsol, and then, with r²SCAN, each defect's best at each charge that it held. A relaxation stops, often at its first step in the second functional, once it is predicted to gain under 4 meV more in the first or 8 meV in the second, and that gain is counted. One that runs out of steps may have up to 50 meV left. The size correction (after Kumagai and Oba) uses a static permittivity of 7.2 to 8.1 by axis.", "A limit is the Fermi level at which the first of these native defects costs nothing, and says nothing of whether a dopant dissolves or is shallow.", "The remaining notes are on the crystal's structure and ground state.", "The gap in r²SCAN is typically 20 to 30% too narrow, by our tests."], "caution": "Some of these results are doubtful; see the notes after them.", "values": {"host_band_gap_eV": 5.8, "p_type_limit_above_valence_band_eV": 1.06, "n_type_limit_below_conduction_band_eV": 0.6, "growth_for_these_limits": "the best for each doping", "are_only_lower_bounds": true}, "structure": {"cell": {"a": 6.753, "c": 9.888}, "sites": [["Ba", "2a", 0, 0, 0], ["Sn", "2c", "1/3", "2/3", 0], ["Si", "6k", 0.4479, 0.0503, 0.25], ["O", "6k", 0.4173, 0.2774, 0.25], ["O", "12l", 0.0873, 0.41, 0.1144]], "relaxed_in": "r²SCAN", "starting_structure": "a measured one from the Crystallography Open Database"}, "ground_state": {"method": "r²SCAN", "program": "our DFT code", "energy_above_hull_meV_per_atom": 0, "magnetic_order": "none"}, "notes_on_the_results": {"notes": ["Aligned by the mean electrostatic potential, HSE06's valence-band top lies 0.86 eV below r²SCAN's, and its conduction-band bottom 0.29 eV above r²SCAN's, whose gap is 4.65 eV with the supercell's settings. These values leave out spin–orbit coupling, which hardly changes the ground state's gap. The chemical potentials are bounded by the crystal's competing phases, calculated in our DFT code with r²SCAN at 0 K, and by O₂ at 1000 K and 1 bar, with free energies from CODATA and the NIST-JANAF tables. Any lower form of its own formula is ignored.", "p-type limit: 1.06 eV, counted from the valence-band top into the gap. With the Fermi level there, interstitial Ba (2+) costs nothing. This is in the growth that favours p-type doping most, with chemical potentials, counted from the elements at 0 K, of −6.56 eV for Ba, −3.41 eV for Sn, −6.86 eV for Si and −1.10 eV for O, in equilibrium with O₂ gas at 1000 K and 1 bar, solid SiO₂ from the Materials Project and solid SnO₂ from the Materials Project.", "In that growth, with the Fermi level at the valence-band top, the formation energies, in the order in which the donors would pin it, are −2.11 eV for interstitial Ba (2+), −2.18 eV for interstitial Sn (4+), −2.43 eV for the Si₃O₉ vacancy (6+), −1.04 eV for interstitial Sn (3+, spin 1/2), −0.56 eV for interstitial Sn (2+), −0.74 eV for interstitial Si (4+), −0.33 eV for the O vacancy (2+), −0.10 eV for the Si₃O₉ vacancy (5+, spin 1/2), 0.16 eV for Ba on O (4+), 1.14 eV for Sn on O (4+), 1.70 eV for Sn on O (5+, spin 1/2), 0.70 eV for Sn on Ba (2+), 2.20 eV for Sn on O (6+), 1.13 eV for Ba on O (3+, spin 1/2), 2.70 eV for Si on O (6+), 2.98 eV for Si on O (5+, spin 1/2), 2.05 eV for interstitial Si (3+, spin 1/2), 2.30 eV for Sn on O (3+, spin 1/2), 4.52 eV for Si on O (4+), 2.32 eV for Ba on O (2+), 1.68 eV for Sn on Ba (+, spin 1/2), 3.57 eV for Sn on O (2+), 5.92 eV for Si on O (3+, spin 1/2), 2.43 eV for the O vacancy (+, spin 1/2), 5.41 eV for O on Si (2+), 6.15 eV for Si on O (2+), 3.34 eV for interstitial Sn (+, spin 1/2), 6.20 eV for O on Si (+, spin 1/2), 6.86 eV for Ba on O (+, spin 1/2), 7.34 eV for Sn on O (+, spin 1/2) and 10.36 eV for Si on O (+, spin 1/2). Where a defect costs more at a greater charge, by these energies it never takes that charge with the Fermi level in the gap. Interstitial Ba (2+) has 12 O at 2.73 to 3.02 Å and 6 Si at 3.15 Å.", "n-type limit: 0.60 eV, counted from the conduction-band bottom into the gap. With the Fermi level there, the Ba vacancy (2−) costs nothing. This is in the growth that favours n-type doping most, with chemical potentials, counted from the elements at 0 K, of −4.09 eV for Ba, 0.00 eV for Sn, −3.32 eV for Si and −2.93 eV for O, in equilibrium with elemental Sn, solid Ba₂Si₃O₈ from the Materials Project and solid BaSiO₃ from the Materials Project.", "In that growth, with the Fermi level at the conduction-band bottom, the formation energies, in the order in which the acceptors would pin it, are −1.20 eV for the Ba vacancy (2−), −0.40 eV for interstitial O (2−), −0.36 eV for O on Ba (4−), 0.58 eV for Sn on Si (2−), 0.81 eV for Ba on Sn (2−), 1.83 eV for the Si vacancy (4−), 1.59 eV for O on Ba (3−, spin 1/2), 2.41 eV for the Sn vacancy (4−), 2.75 eV for the Si vacancy (3−, spin 1/2), 4.21 eV for O on Si (4−), 1.36 eV for Sn on Si (−, spin 1/2), 5.98 eV for Sn on O (4−), 4.67 eV for the Sn vacancy (3−, spin 1/2), 6.39 eV for O on Sn (4−), 4.81 eV for O on Si (3−, spin 1/2), 5.30 eV for Sn on O (3−, spin 1/2), 3.79 eV for O on Ba (2−), 4.57 eV for Sn on O (2−), 2.56 eV for interstitial O (−, spin 1/2), 7.83 eV for O on Sn (3−, spin 1/2), 6.76 eV for O on Si (2−), 7.14 eV for Si on O (2−), 3.97 eV for the Ba vacancy (−, spin 1/2), 4.55 eV for Sn on O (−, spin 1/2), 4.72 eV for Ba on Sn (−, spin 1/2), 9.59 eV for O on Sn (2−), 7.38 eV for Si on O (−, spin 1/2), 7.48 eV for O on Ba (−, spin 1/2), 9.52 eV for O on Si (−, spin 1/2) and 12.74 eV for O on Sn (−, spin 1/2). Where a defect costs more at a greater charge, by these energies it never takes that charge with the Fermi level in the gap. For O on Si (6−) there is only a rough estimate from PBEsol, by which it would pin the Fermi level later. Around the Ba vacancy (2−), its 6 nearest O (at first 2.77 Å away) move about 0.1 Å outwards.", "HSE06 often falls short in a gap this wide. DD-RSH-CAM, a hybrid whose exact exchange follows the crystal's screening in r²SCAN, puts the band edges 8.3 eV apart, by our DFT code and without spin–orbit coupling. In oxides that is often 0.5 eV or more too wide. With its edges in place of HSE06's, the same defects would give a p-type limit of 2.83 eV and an n-type limit of 1.34 eV. That can't be trusted across so large a difference, but the limits from HSE06 are probably too hopeful.", "O on Ba (2+), O on Ba (+), O on Si (4+), O on Si (3+), O on Sn (2+) and O on Sn (+) are left out, since each doesn't hold that charge here, and takes electrons from the valence band or from distant atoms. Ba on O (2−), Ba on O (−), Si on O (4−) and Si on O (3−) are left out, since each doesn't hold that charge here, and gives electrons to the conduction band or to distant atoms. O on Sn (6−) is left out, since it gave no energy, so a limit may in truth lie deeper in the gap. Whether a defect holds a charge was tested only in PBEsol or r²SCAN, so a state that is left out might be held with the Fermi level between r²SCAN's band edge and HSE06's. One of the runs for O on Si (2+) gave no usable energy, so a cheaper form may have been missed. A hole or an electron in a wide orbital that is made of a band's own states is taken to move with that band's edge from r²SCAN to HSE06. The formation energies above include that change, which is 0.86 eV for the Ba vacancy (−, spin 1/2) and 0.29 eV for Sn on O (3−, spin 1/2)."]}, "run_times": {"this_property": ["Our DFT code, r²SCAN single point (28 atoms, 48 k-points): 6 s on 16 vCPUs (AMD EPYC).", "Our DFT code, HSE06 single point with band energies (28 atoms, 18 k-points, bands at 1 k-point): 85 s on 16 vCPUs (AMD EPYC).", "Our DFT code, r²SCAN single point with band energies (28 atoms, 75 k-points, bands at 4 k-points): 21 s on 4 vCPUs (AMD EPYC).", "Our DFT code, r²SCAN DFPT Γ-point phonons, permittivity and Born charges with their ground state (28 atoms, 48 k-points, further k-points of its own for the field's response): 3.0 min on 4 vCPUs (AMD EPYC 9R45).", "pydefect, finite-size charge corrections, 191 runs: 2 to 4 s each on 4 vCPUs, summing to 9.1 min.", "Our DFT code, r²SCAN DFPT permittivity and Born charges with their ground state (28 atoms, 48 k-points, further k-points of its own for the field's response): 22 s on 16 vCPUs (Intel Xeon).", "Our DFT code, RPA@r²SCAN dielectric matrix at one q-point with its ground state (28 atoms, 4 k-points, 1,629 empty bands, 150 eV screening cutoff): 53 s on 16 vCPUs (AMD EPYC).", "Our DFT code, DD-RSH-CAM single point (28 atoms, 18 k-points): 62 s on 16 vCPUs (AMD EPYC).", "Our DFT code, DD-RSH-CAM's screened stand-in single point with band energies (28 atoms, 18 k-points, bands at 1 k-point): 2.2 min on 16 vCPUs (Intel Xeon).", "Its runs, timed or not, include those on the perfect crystal, and any on an element, but not those behind its hull of competing phases."]}}